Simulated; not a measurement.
{"formula": "CsN2H5S2O6", "space_group": "P2_12_12_1", "property": "relaxed structure and formation energy", "method": {"name": "r²SCAN+rVV10", "program": "dft", "known_error": "On layered crystals in our tests, it missed measured formation enthalpies by 0.08 eV per atom and volumes by 1.9% on average. Its competing phases and elements may have used any of our builds. Put on one zero, their energies agreed within 0.13 meV per atom in nine of ten, but about one magnetic run in fifty ended in another state."}, "notes": ["The hull is built from a list of measured and predicted phases of these elements, in the same method. Most of those were relaxed by a learned potential and then loosely by DFT, which in a few left the potential's cell as it was.", "The formation energy leaves out zero-point energy, which matters with so much hydrogen, and in our tests those of compounds rich in N–H bonds lay 0.06 to 0.19 eV per atom below their measured enthalpies.", "A label such as N1 counts that element's sites, in the structure's order.", "Our list of phases has no other structure of this formula, so none was compared.", "The gap in r²SCAN+rVV10 is typically 20 to 30% too narrow, by our tests."], "structure": {"cell": {"a": 5.164, "b": 6.158, "c": 24.37}, "sites": [["Cs", "4a", 0.0908, 0.025, 0.3434], ["N", "4a", 0.0183, 0.9932, 0.5411], ["N", "4a", 0.0646, 0.4948, 0.7671], ["H", "4a", 0.041, 0.6378, 0.7465], ["H", "4a", 0.0664, 0.0586, 0.5796], ["H", "4a", 0.0799, 0.8332, 0.5382], ["H", "4a", 0.0956, 0.087, 0.5097], ["H", "4a", 0.2505, 0.4849, 0.7813], ["S", "4a", 0.1444, 0.9819, 0.6817], ["S", "4a", 0.178, 0.4962, 0.4661], ["O", "4a", 0.0973, 0.1612, 0.6428], ["O", "4a", 0.1045, 0.9961, 0.2088], ["O", "4a", 0.0972, 0.7705, 0.657], ["O", "4a", 0.0865, 0.6497, 0.4262], ["O", "4a", 0.1241, 0.27, 0.4538], ["O", "4a", 0.1365, 0.5538, 0.5231]], "relaxed_in": "r²SCAN+rVV10", "before_relaxation": {"source": "a measured one from the Crystallography Open Database", "space_group": "P2_12_12_1", "cell": {"a": 5.239, "b": 6.262, "c": 24.755}, "sites": [["Cs", "4a", 0.0958, 0.0209, 0.3466], ["N", "4a", 0.0361, 0.995, 0.5427], ["N", "4a", 0.0618, 0.5033, 0.7679], ["H", "4a", 0.052, 0.622, 0.751], ["H", "4a", 0.069, 0.04, 0.5754], ["H", "4a", 0.074, 0.877, 0.539], ["H", "4a", 0.112, 0.097, 0.523], ["H", "4a", 0.191, 0.481, 0.7805], ["S", "4a", 0.1501, 0.9883, 0.6837], ["S", "4a", 0.2049, 0.4961, 0.4662], ["O", "4a", 0.1064, 0.1579, 0.6441], ["O", "4a", 0.1097, 0.9847, 0.2113], ["O", "4a", 0.1125, 0.7791, 0.6599], ["O", "4a", 0.1127, 0.6421, 0.4268], ["O", "4a", 0.1498, 0.2745, 0.4561], ["O", "4a", 0.17, 0.56, 0.5215]]}}, "values": {"formation_energy_eV_per_atom": -1.129, "energy_above_hull_meV_per_atom": 58, "cohesive_energy_eV_per_atom": 3.96, "band_gap_eV": 5.88, "gap_is_direct": true, "least_direct_gap_eV": 5.88, "density_g_per_cm3": 2.79, "volume_Å3_per_atom": 12.11, "magnetic_order": "none", "dimensions_of_bonding": 2, "is_polar": false, "nearest_neighbours_Å": {"N–H": 1.02, "S–O": 1.44, "Cs–O": 3.07}, "neighbours": {"Cs": "9 O at 3.07 to 3.64 Å and 1 N at 3.64 Å [2 more N at 3.83 to 3.92 Å]", "N1": "3 H (2 at 1.04 and 1 at 1.05 Å) and 1 S at 1.77 Å", "N2": "2 H at 1.02 Å (109° apart), 1 S at 1.65 Å and 1 Cs at 3.64 Å", "H1": "1 N at 1.02 Å, facing 1 N at 2.29 Å (N–H···N 158°)", "H2": "1 N at 1.05 Å, facing 1 O at 1.67 Å (N–H···O 172°)", "H3, H4 and H5": "1 N at 1.02 to 1.04 Å, facing 1 O at 1.77 to 1.85 Å (N–H···O 162 to 168°)", "S1 and S2": "3 O at 1.44 to 1.48 Å and 1 N at 1.65 to 1.77 Å", "O1 and O3": "1 S at 1.46 to 1.48 Å and 2 Cs at 3.13 to 3.27 Å", "O2": "1 S at 1.46 Å and 3 Cs (1 at 3.29, 1 at 3.32 and 1 at 3.64 Å)", "O4 and O5": "1 S at 1.44 to 1.45 Å and 1 Cs at 3.07 to 3.09 Å", "O6": "1 S at 1.45 Å"}, "shortest_distances_of_other_pairs_Å": {"Cs–S": 3.86}, "lowest_mixture_of_other_formulas": [{"formula": "(NH4)2SO4", "space_group": "Pna2_1", "share_of_atoms": 0.469, "formation_energy_eV_per_atom": -0.92, "structure_is_from": "the Materials Project"}, {"formula": "CsHSO4", "space_group": "P2_1/c", "share_of_atoms": 0.438, "formation_energy_eV_per_atom": -1.721, "structure_is_from": "the Materials Project"}, {"formula": "N2", "space_group": "P4_2/mnm", "share_of_atoms": 0.062, "formation_energy_eV_per_atom": -0.047, "structure_is_from": "the Materials Project"}, {"formula": "S", "share_of_atoms": 0.031}], "energy_above_that_mixture_meV_per_atom": 58}, "measured": ["Measured at 295 K: a = 5.239 Å, b = 6.262 Å and c = 24.755 Å (Schreuer, Zeitschrift für Kristallographie - New Crystal Structures 214, 307, 1999; COD 8101553). The relaxed volume is 4.6% smaller. In the measured cell, the relaxed fractional coordinates put every atom but H within 0.19 Å of its measured place, and every H within 0.35 Å. A measured place of H is often rough, above all where it was found with X-rays, which hardly see H and put it too near the atom that it is bonded to.", "Measured: volume 12.69 Å³/atom (295 K, diffraction)."], "notes_on_the_results": {"notes": ["DFT reaches this structure both by itself and after a learned potential has taken the relaxation's first steps. No distortion of lower symmetry was looked for, except any that an order of spins or orbitals brings, so the crystal may be unstable against one.", "The strongest bonds, judged by their lengths, form layers, and the shortest contact between those is H–O at 1.77 Å. Between atoms other than H it is N–O at 2.78 Å.", "The formation energy is relative to bcc Cs, N₂ molecules, H₂ molecules, orthorhombic S₈ and O₂ molecules.", "The relaxed crystal is itself among the listed phases, one from the Materials Project, and the Materials Project or the COD lists a sample in its space group.", "No moments survive from a start with parallel spins.", "The band gap is direct, at Γ."]}, "run_times": {"relaxation_and_ground_state": ["The learned potential PET-MAD, first guess at the structure, which DFT may not use (64 atoms): 19 s on 4 vCPUs (AMD EPYC).", "r²SCAN+rVV10 single point, 2 runs (64 atoms, 18 k-points, spin-polarised): 30 to 33 s each on 16 vCPUs (AMD EPYC).", "r²SCAN+rVV10 relaxation, 4 runs (64 atoms): from 24 s (12 k-points, 4 steps) to 72 s (18 k-points, 12 steps) on 16 vCPUs (AMD EPYC), summing to 2.9 min.", "r²SCAN+rVV10 single point with band energies, 2 runs (64 atoms, 18 k-points): 24 s (bands at 9 k-points) and 1.7 min (bands at 43 k-points) on 16 vCPUs.", "Together these used 97 vCPU-minutes."]}}